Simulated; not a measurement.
{"formula": "BiGaTe3", "space_group": "P2_1/m", "property": "band gap under pressure", "method": {"name": "r²SCAN+rVV10, from cells of slightly less and more volume with the shape and atoms relaxed, at 0 K", "program": "dft", "known_error": "In our tests of r²SCAN on nine mostly stiff crystals without moments, the gap's dE/d ln V was on average 1.0 eV from the measured one and its dE/dP 7 meV per GPa, though a soft crystal's error per GPa can be many times that."}, "notes": ["The remaining notes are on the crystal's structure and ground state.", "Without spin–orbit coupling, the gap in r²SCAN+rVV10 of a compound of Pb, Bi or Po can be far wider than the real one, as it is in PbTe and Bi₂Te₃.", "With spin–orbit coupling a gap in r²SCAN+rVV10 is usually too narrow, so it needn't be nearer the real one than the gap without."], "caution": "Some of these results are doubtful; see the notes after them.", "values": {"gap_slope_with_pressure_meV_per_GPa": -6.2, "gap_slope_with_log_volume_eV": 0.12, "least_direct_gap_slope_with_log_volume_eV": 0.13, "hydrostatic_bulk_modulus_GPa": 19.7}, "structure": {"cell": {"a": 8.191, "b": 4.143, "c": 10.774, "beta": 92.12}, "sites": [["Bi", "2e", 0.2087, 0.25, 0.0696], ["Ga", "2e", 0.4518, 0.25, 0.6191], ["Te", "2e", 0.0113, 0.25, 0.8165], ["Te", "2e", 0.5032, 0.25, 0.853], ["Te", "2e", 0.7176, 0.25, 0.4783]], "relaxed_in": "r²SCAN+rVV10", "starting_structure": "a calculated one from the Alexandria database"}, "ground_state": {"method": "r²SCAN+rVV10", "program": "dft", "energy_above_hull_meV_per_atom": 110, "band_gap_eV": 0.17, "band_gap_with_spin_orbit_eV": 0.0, "magnetic_order": "none"}, "notes_on_the_results": {"notes": ["With 1% less and more volume (steps of 0.01 in ln V), and the shape and atoms relaxed, the pressure changes by +0.20 and −0.19 GPa, which is a bulk modulus of 19.7 GPa. Each 1% of volume changes a by 0.42%, b by 0.23% and c by 0.36%, and the angles too.", "The r²SCAN+rVV10 gap changes by −1 meV when squeezed and by +1 meV when stretched, so dE/d ln V is 0.12 eV and dE/dP is −6.2 meV per GPa.", "The least direct gap changes by −1 meV when squeezed and by +1 meV when stretched, so its dE/d ln V is 0.13 eV and its dE/dP is −6.7 meV per GPa.", "In this method a strain lowers the structure's energy, so it is mechanically unstable, and these results are for it with its symmetry kept.", "A slope of under 1 eV in the volume is within the method's error, so even its sign is unsure.", "Spin–orbit coupling closes the gap in r²SCAN+rVV10, so these values, which leave it out, may be far off.", "The remaining notes are on the crystal's structure and ground state.", "Spin–orbit coupling takes the ground state's density of states at the Fermi level from 0.00 to 0.07 per eV per atom."]}, "run_times": {"this_property": ["r²SCAN+rVV10 relaxation in a fixed cell, 7 runs (10 atoms, 120 k-points): from 12 s (1 step) to 30 s (6 steps) on 16 vCPUs (AMD EPYC), summing to 2.5 min.", "r²SCAN+rVV10 single point with band energies, 3 runs (10 atoms, 72 k-points, bands at 119 k-points): 13 to 19 s each on 16 vCPUs (AMD EPYC), summing to 47 s.", "Together these used 52 vCPU-minutes."]}}